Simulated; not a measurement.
{"formula": "AlN", "space_group": "P6_3mc", "property": "a dopant's or impurity's charge states, levels and formation energy", "of": {"defect": "P on N's site"}, "series": ["Guests on N's site in AlN (P6_3mc)", "P on N's site in different crystals"], "results": {"r²SCAN": {"method": {"name": "r²SCAN supercell at one k-point, searched from several starting structures in PBEsol, with more supplied afterwards, corrected for its size, and set against HSE06's band edges, with the energies of the states that are stable or nearly so from a larger supercell of 156 atoms", "program": "VASP 6.6.1 for the supercells and the alignment of the band edges, and our DFT code for the host's permittivities, gap in HSE06 and competing phases, with our own scripts for the search, the relaxations and the size correction", "known_error": "As it's run here, against 16 measured levels of s and p elements on a site (12 in Si or Ge), this method was 0.09 eV off on average, or 7% of the gap (34% at worst), where guessing mid-gap is 31% off. That passed our mark. It gave no value for 2 more. The tests of the method as it's run here weren't blind: the calculation, and our rules for which values count, were refined after results on those cases had been seen, though nothing was fitted to them. Formation energies were checked only for 8 interstitial 3d metals in Si, and were 0.43 eV (16%) from measured ones on average, and mostly too low.", "formation_energies": "They are VASP's, all lowered by 0.14 eV, which is our DFT code's difference from it on single points at a charge of 0, each with its own elements. That is because VASP's PAW files here are lighter."}, "values": {"host_band_gap_in_HSE06_eV": 5.6, "stable_charges": null, "transition_levels": [{"charges": "+6/+4", "above_valence_band_eV": null, "below_conduction_band_eV": null}, {"charges": "+4/+3", "above_valence_band_eV": null, "below_conduction_band_eV": null}, {"charges": "+3/+1", "above_valence_band_eV": 0.46, "below_conduction_band_eV": 5.14}, {"charges": "+1/0", "above_valence_band_eV": 1.15, "below_conduction_band_eV": 4.45}], "formation_energy_with_fermi_level_at_valence_band_top_eV": {"+6": -0.19, "+4": null, "+3": 0.7, "+2": 1.21, "+1": 1.62, "0": 2.77, "-1": 8.59, "-2": 14.8}, "formation_energy_with_fermi_level_in_mid_gap_eV": 2.77, "growth_for_these_energies": {"favours_the_defect": "most", "chemical_potentials_from_elements_at_0_K_eV": {"P": 0.0, "N": -1.76}, "in_equilibrium_with": ["solid AlP from the Materials Project"]}, "unpaired_electrons": {"+6": 0, "+4": 0, "+3": 1, "+1": 1, "0": 0}, "capture_of_a_carrier": {"charge_before": 1, "captures": "electron", "zero_phonon_line_eV": 4.45, "relaxation_energy_eV": 0.7, "mean_phonon_energy_meV": 73, "huang_rhys_factor": 9.6, "classical_barrier_to_nonradiative_capture_eV": 5.04, "emission_peak_if_radiative_eV": 3.75, "emission_width_at_300_K_eV": 0.56}}, "bader_charges": {"method": "Bader's partition of r²SCAN's density in our DFT code, on VASP's structures and spins, in units of e. They are usually much smaller than formal charges.", "by_the_cell's_charge": {"+6": {"guest": 2.05, "atom_that_it_replaces": -2.5, "nearest_neighbours": [{"element": "N", "count": 3, "mean_charge": -2.35, "in_the_perfect_crystal": -2.5}]}, "+3": {"guest": -0.54, "atom_that_it_replaces": -2.5, "nearest_neighbours": [{"element": "N", "count": 1, "mean_charge": -2.2, "in_the_perfect_crystal": -2.5}]}, "+1": {"guest": -1.88, "atom_that_it_replaces": -2.5, "nearest_neighbours": [{"element": "Al", "count": 4, "mean_charge": 2.47, "in_the_perfect_crystal": 2.5}]}, "0": {"guest": -2.37, "atom_that_it_replaces": -2.5, "nearest_neighbours": [{"element": "Al", "count": 4, "mean_charge": 2.46, "in_the_perfect_crystal": 2.5}]}}}, "second_code": {"method": "Our DFT code repeated the stable states in r²SCAN as single points on VASP's structures and spins, with its own PAW files and its own energies of the elements. It then searched each for a lower electronic state, with the spin free and the atoms held. The structures, the band edges, any change in a larger supercell and any hydrogen-like estimate are taken from the first calculation, so those aren't checked.", "levels_above_valence_band": {"(+3/+1)": {"VASP_eV": 0.46, "dft_eV": 0.47, "difference_as_percent_of_the_gap": 0.2}, "(+1/0)": {"VASP_eV": 1.15, "dft_eV": 1.14, "difference_as_percent_of_the_gap": -0.2}}, "formation_energy_from_the_elements_in_mid_gap": {"VASP_eV": 4.67, "dft_eV": 4.54, "difference_as_percent": -2.9}, "search_by_charge": {"+6": "It found no state more than 0.05 eV lower.", "+3": "It found no state more than 0.05 eV lower.", "+1": "It found no state more than 0.05 eV lower.", "0": "It found no state more than 0.05 eV lower."}}, "g0w0": {"method": "Our DFT code ran G₀W₀ from r²SCAN, without spin–orbit coupling, on the host's own cell, with a k-mesh of 5×5×3, and on the defect's closed shells, with the supercell's 64 sites and one k-point. A closed shell's quasiparticle gives the level with the atoms held, and our own code corrects that for the cell's size, taking its charge as a point. VASP's energy of the relaxation that follows is added where an electron leaves, and subtracted where one arrives. A level that takes several electrons at once is the mean of its steps. These levels weren't converged in the cell's size or checked against measurements, and a d or f level can depend strongly on the functional from which G₀W₀ starts.", "host's_gap_eV": 6.4, "levels": {"(+1/0)": {"r²SCAN's_level_as_percent_of_HSE06's_gap": 20, "G₀W₀'s_level_above_its_valence_band_eV": 1.14, "as_percent_of_its_gap": 18, "steps": [{"from_charge": 0, "to_charge": 1, "G₀W₀'s_level_with_the_atoms_held_eV": 0.57, "r²SCAN's_relaxation_energy_eV": 0.52, "change_in_a_larger_supercell_eV": 0.06}]}}}}, "HSE06": {"method": {"name": "HSE06 supercell at one k-point, with the atoms relaxed from where r²SCAN left them after a search in PBEsol, and from the structures that were supplied afterwards, and corrected for its size, with r²SCAN's changes of energy in a larger supercell of 156 atoms", "program": "Our DFT code, after the semilocal runs in VASP 6.6.1, with our own scripts for the search, the relaxations and the size correction", "known_error": "As it's run here, against 18 measured levels of s and p elements on a site (13 in Si or Ge), this method was 0.08 eV off on average, or 9% of the gap (36% at worst), and mostly too high, where guessing mid-gap is 32% off. That passed our mark. The tests of the method as it's run here weren't blind: the calculation, and our rules for which values count, were refined after results on those cases had been seen, though nothing was fitted to them."}, "values": {"host_band_gap_eV": 5.6, "stable_charges": null, "transition_levels": [{"charges": "+6/+2", "above_valence_band_eV": null, "below_conduction_band_eV": null}, {"charges": "+2/+1", "above_valence_band_eV": 0.63, "below_conduction_band_eV": 4.96}, {"charges": "+1/0", "above_valence_band_eV": 0.94, "below_conduction_band_eV": 4.66}], "capture_of_a_carrier": {"charge_before": 1, "captures": "electron", "zero_phonon_line_eV": 4.66, "relaxation_energy_eV": 0.73, "mean_phonon_energy_meV": 73, "huang_rhys_factor": 10.1, "classical_barrier_to_nonradiative_capture_eV": 5.27, "emission_peak_if_radiative_eV": 3.93, "emission_width_at_300_K_eV": 0.58}}}, "DD-RSH-CAM": {"method": {"name": "DD-RSH-CAM supercell at one k-point, with the atoms relaxed from where r²SCAN left them after a search in PBEsol, and from the structures that were supplied afterwards, and corrected for its size, with r²SCAN's changes of energy in a larger supercell of 156 atoms", "program": "Our DFT code, after the semilocal runs in VASP 6.6.1, with our own scripts for the search, the relaxations and the size correction", "known_error": "As it's run here, against 16 measured levels of s and p elements on a site (13 in Si or Ge), this method was 0.10 eV off on average, or 10% of the gap (42% at worst), and mostly too high, where guessing mid-gap is 31% off. That passed our mark. It gave no value for 2 more. The tests of the method as it's run here weren't blind: the calculation, and our rules for which values count, were refined after results on those cases had been seen, though nothing was fitted to them."}, "values": {"host_band_gap_eV": 6.4, "stable_charges": null, "transition_levels": [{"charges": "+6/+2", "above_valence_band_eV": null, "below_conduction_band_eV": null}, {"charges": "+2/+1", "above_valence_band_eV": 1.24, "below_conduction_band_eV": 5.16}, {"charges": "+1/0", "above_valence_band_eV": 1.48, "below_conduction_band_eV": 4.91}], "capture_of_a_carrier": {"charge_before": 1, "captures": "electron", "zero_phonon_line_eV": 4.91, "relaxation_energy_eV": 0.79, "mean_phonon_energy_meV": 73, "huang_rhys_factor": 10.9, "classical_barrier_to_nonradiative_capture_eV": 5.36, "emission_peak_if_radiative_eV": 4.12, "emission_width_at_300_K_eV": 0.6}}}}, "agreement": "This defect has no settled list of stable charges in r²SCAN, HSE06 or DD-RSH-CAM, so the functionals aren't compared on those, or on whether it has donor or acceptor levels. Of the levels that can be compared, (+2/+1) differs most: HSE06 and DD-RSH-CAM put it 11% and 19% of the way up their gaps, and differ by 8% of the gap. Levels that aren't settled in r²SCAN, HSE06 and DD-RSH-CAM are left out of this comparison, and may differ more. These results aren't independent: they share the structures that were supplied, the hybrids otherwise start from r²SCAN's structures and spins, or from each other's, and try no other charge, and r²SCAN takes HSE06's band edges. At a charge of +2 their spins differ, with a net moment of 2 μB in r²SCAN, 0 μB in HSE06 and 0 μB in DD-RSH-CAM.", "formation_energy_from_the_elements_in_mid_gap": {"about": "The guest comes from its element at 0 K, and any atom that it replaces returns to its own, so no compound limits their chemical potentials. The Fermi level is in the middle of HSE06's gap, and each method has its own lowest charge there. The elements have r²SCAN's structures and magnetic orders in each method, but for weak moments and moves worth under 0.05 eV, and any change that r²SCAN found in a larger supercell is added in each, unless the notes on HSE06 say otherwise. Unless it's noted otherwise, the r²SCAN and rev-vdW-DF2 values are VASP's, shifted by our DFT code's difference from it on single points in r²SCAN. The HSE06 value comes from the same code and supercells as its levels, with no dispersion forces. The rev-vdW-DF2 value comes from single points in VASP on r²SCAN's structures and spins, at each charge within 0.5 eV of the lowest in r²SCAN. HSE06's and rev-vdW-DF2's formation energies haven't been checked against measurements.", "r²SCAN": {"program": "VASP, shifted towards our DFT code", "charge": 0, "energy_eV": 4.54}, "HSE06": {"program": "our DFT code", "charge": 0, "energy_eV": 4.22, "by_charge_with_fermi_level_at_valence_band_top_eV": {"+2": 2.65, "+1": 3.29, "0": 4.22}}, "rev-vdW-DF2": {"program": "VASP, shifted towards our DFT code", "charge": 0, "energy_eV": 4.54}, "agreement": {"on_the_sign": "they agree", "spread_eV": 0.32, "spread_as_percent_of_the_mean_size": 7}}, "explaining_quantities": {"about": "These are for the first supercell, and the charges that came out stable, except those whose energy is only an estimate. Each functional relaxes from the last one's structure, and stops once it's predicted to gain under 8 meV more (16 in r²SCAN, after its first step), so distances may be a few hundredths of an Å off its own minimum, or still the last one's. One k-point can split bonds that should be equal, by as much as 6% for a soft centre in a narrow gap, and so a splitting of that size doesn't show a real distortion. A guest's move off its site may be false too. Orbitals are Kohn–Sham ones at the supercell's one k-point, which misses the band edges, and count from that functional's own valence-band top with no correction for the cell's charge, so they aren't transition levels. The nearest atoms needn't all be bonded.", "host_band_edges_on_r²SCAN's_structure_with_the_mean_potentials_aligned": {"r²SCAN": {"valence_band_top_eV": 0.0, "conduction_band_bottom_eV": 4.91}, "HSE06": {"valence_band_top_eV": -0.65, "conduction_band_bottom_eV": 4.95}}, "host_static_permittivity_in_r²SCAN_principal_values": [7.8, 7.8, 9.2], "r²SCAN": {"moments_and_shares": "within VASP's atomic spheres", "nearest_atoms_of_the_replaced_atom_Å": {"Al": [1.89, 1.89, 1.89, 1.9]}, "by_charge": {"+6": {"is_settled": false, "nearest_atoms_Å": {"N": [1.71, 1.71, 1.75], "Al": [2.5]}, "guest_off_its_site_Å": 1.63, "largest_move_of_a_host_atom_Å": 1.7, "the_cell's_moment_μB": 0, "highest_filled_orbital": {"eV": -0.14, "percent_on_the_guest": 0}, "lowest_empty_orbital": {"eV": 3.77, "percent_on_the_guest": 21}}, "+3": {"is_settled": false, "nearest_atoms_Å": {"N": [1.8], "Al": [2.2, 2.45, 2.47]}, "guest_off_its_site_Å": 0.58, "largest_move_of_a_host_atom_Å": 0.9, "the_cell's_moment_μB": 1, "moment_on_the_guest_μB": 0.27, "highest_filled_orbital": {"eV": 0.21, "percent_on_the_guest": 35}, "lowest_empty_orbital": {"eV": 1.19, "percent_on_the_guest": 42}}, "+1": {"is_settled": false, "nearest_atoms_Å": {"Al": [2.19, 2.2, 2.2, 2.39]}, "guest_off_its_site_Å": 0.02, "largest_move_of_a_host_atom_Å": 0.5, "the_cell's_moment_μB": 1, "moment_on_the_guest_μB": 0.26, "highest_filled_orbital": {"eV": 0.33, "percent_on_the_guest": 33}, "lowest_empty_orbital": {"eV": 0.98, "percent_on_the_guest": 42}}, "0": {"is_settled": false, "no_atom_moved_in_this_functional": true, "nearest_atoms_Å": {"Al": [2.18, 2.18, 2.18, 2.22]}, "guest_off_its_site_Å": 0.03, "largest_move_of_a_host_atom_Å": 0.35, "the_cell's_moment_μB": 0, "highest_filled_orbital": {"eV": 0.52, "percent_on_the_guest": 36}, "lowest_empty_orbital": {"eV": 5.66, "percent_on_the_guest": 0}}}}, "HSE06": {"moments_and_shares": "Hirshfeld's and Voronoi's, in our DFT code", "nearest_atoms_of_the_replaced_atom_Å": {"Al": [1.89, 1.89, 1.89, 1.9]}, "by_charge": {"+6": {"is_settled": false, "nearest_atoms_Å": {"N": [1.71, 1.71, 1.75], "Al": [2.5]}, "guest_off_its_site_Å": 1.63, "largest_move_of_a_host_atom_Å": 1.7, "the_cell's_moment_μB": 0, "highest_filled_orbital": {"eV": -0.13, "percent_on_the_guest": 8}, "lowest_empty_orbital": {"eV": 4.56, "percent_on_the_guest": 12}}, "+2": {"is_settled": false, "nearest_atoms_Å": {"N": [1.9], "Al": [2.2, 2.32, 2.33]}, "guest_off_its_site_Å": 0.45, "largest_move_of_a_host_atom_Å": 0.85, "the_cell's_moment_μB": 0, "highest_filled_orbital": {"eV": 0.59, "percent_on_the_guest": 38}, "lowest_empty_orbital": {"eV": 4.2, "percent_on_the_guest": 28}}, "+1": {"is_settled": false, "nearest_atoms_Å": {"Al": [2.21, 2.21, 2.21, 2.39]}, "guest_off_its_site_Å": 0.02, "largest_move_of_a_host_atom_Å": 0.51, "the_cell's_moment_μB": 1, "moment_on_the_guest_μB": 0.43, "highest_filled_orbital": {"eV": 0.41, "percent_on_the_guest": 35}, "lowest_empty_orbital": {"eV": 1.71, "percent_on_the_guest": 43}}, "0": {"is_settled": false, "no_atom_moved_in_this_functional": true, "nearest_atoms_Å": {"Al": [2.18, 2.18, 2.18, 2.22]}, "guest_off_its_site_Å": 0.03, "largest_move_of_a_host_atom_Å": 0.35, "the_cell's_moment_μB": 0, "highest_filled_orbital": {"eV": 0.59, "percent_on_the_guest": 34}, "lowest_empty_orbital": {"eV": 6.36, "percent_on_the_guest": 0}}}}, "DD-RSH-CAM": {"moments_and_shares": "Hirshfeld's and Voronoi's, in our DFT code", "nearest_atoms_of_the_replaced_atom_Å": {"Al": [1.89, 1.89, 1.89, 1.9]}, "by_charge": {"+6": {"is_settled": false, "nearest_atoms_Å": {"N": [1.7, 1.7, 1.74], "Al": [2.5]}, "guest_off_its_site_Å": 1.64, "largest_move_of_a_host_atom_Å": 1.7, "the_cell's_moment_μB": 0, "highest_filled_orbital": {"eV": -0.03, "percent_on_the_guest": 28}, "lowest_empty_orbital": {"eV": 5.59, "percent_on_the_guest": 12}}, "+2": {"is_settled": false, "nearest_atoms_Å": {"N": [1.89], "Al": [2.2, 2.33, 2.34]}, "guest_off_its_site_Å": 0.45, "largest_move_of_a_host_atom_Å": 0.85, "the_cell's_moment_μB": 0, "highest_filled_orbital": {"eV": 0.71, "percent_on_the_guest": 40}, "lowest_empty_orbital": {"eV": 5.21, "percent_on_the_guest": 27}}, "+1": {"is_settled": false, "nearest_atoms_Å": {"Al": [2.21, 2.21, 2.22, 2.41]}, "guest_off_its_site_Å": 0.01, "largest_move_of_a_host_atom_Å": 0.53, "the_cell's_moment_μB": 1, "moment_on_the_guest_μB": 0.46, "highest_filled_orbital": {"eV": 0.49, "percent_on_the_guest": 36}, "lowest_empty_orbital": {"eV": 2.72, "percent_on_the_guest": 45}}, "0": {"is_settled": false, "nearest_atoms_Å": {"Al": [2.19, 2.19, 2.19, 2.23]}, "guest_off_its_site_Å": 0.03, "largest_move_of_a_host_atom_Å": 0.35, "the_cell's_moment_μB": 0, "highest_filled_orbital": {"eV": 0.75, "percent_on_the_guest": 37}, "lowest_empty_orbital": {"eV": 7.28, "percent_on_the_guest": 0}}}}}, "structure": {"host": {"relaxed_in": "r²SCAN", "relaxed_by": "our DFT code", "cell": {"a": 3.107, "c": 4.979}, "sites": [["Al", "2b", "1/3", "2/3", 0], ["N", "2b", "1/3", "2/3", 0.3816]], "starting_structure": "a measured one from the Crystallography Open Database"}, "defect_in_r²SCAN": {"supercell_vectors_Å": [[7.768, 2.691, -4.979], [-1.554, 8.072, -4.979], [7.768, 2.691, 4.979]], "the_16_nearest_atoms_from_the_guest_by_charge_Å": {"+6, not settled": [["N", -0.23, -1.61, 0.51], ["N", -0.14, -0.06, -1.71], ["N", -1.56, 0.67, 0.41], ["Al", -1.35, -0.76, 1.96], ["Al", -1.82, 0.87, -1.68], ["Al", -0.19, -1.94, -1.95], ["Al", 1.4, 0.83, -2.35], ["Al", 1.37, -2.71, 0.98], ["Al", 3.07, -0.19, 1.01], ["Al", 1.36, 2.76, 0.99], ["Al", -1.7, 2.61, 0.95], ["N", -0.26, -0.12, 3.32], ["N", 2.91, -1.86, 0.33], ["Al", -1.78, -2.88, 0.79], ["N", -0.17, 3.47, 0.33], ["Al", -3.44, -0.09, 0.79]], "+3, not settled": [["N", 0.92, -0.53, -1.45], ["Al", 1.54, -0.89, 1.29], ["Al", -0.47, 0.27, -2.39], ["Al", -0.36, 2.22, 1.03], ["Al", -2.1, -0.8, 1.03], ["N", 2.86, 0.2, 0.53], ["N", 1.26, -2.58, 0.54], ["N", -0.38, 2.09, -2.2], ["N", -2.01, -0.71, -2.2], ["Al", 1.16, -2.5, -1.35], ["Al", 2.75, 0.24, -1.36], ["N", 1.21, 2.92, 0.4], ["N", -1.92, -2.51, 0.4], ["Al", 1.19, 2.89, -1.51], ["Al", -1.91, -2.47, -1.51], ["N", 1.22, -0.71, 3.17]], "+1, not settled": [["Al", -1.81, -1.03, 0.68], ["Al", -0.01, 2.09, 0.69], ["Al", 1.81, -1.04, 0.7], ["Al", -0.02, 0.01, -2.39], ["Al", -0.01, 0.01, 3.08], ["N", 1.59, -0.91, -2.53], ["N", -1.59, -0.9, 2.55], ["N", -0.01, 1.85, -2.54], ["N", -1.61, -0.91, -2.54], ["N", -0.01, 1.83, 2.55], ["N", 1.58, -0.91, 2.57], ["N", -1.6, -2.74, 0.01], ["N", 1.58, 2.76, 0.02], ["N", 1.6, -2.75, 0.02], ["N", 3.19, 0.0, 0.02], ["N", -3.2, 0.0, 0.01]], "0, not settled": [["Al", -1.79, -1.02, 0.72], ["Al", -0.01, 2.06, 0.72], ["Al", 1.79, -1.03, 0.72], ["Al", -0.01, 0.0, -2.22], ["Al", -0.01, 0.01, 3.04], ["N", 1.59, -0.92, -2.56], ["N", -1.61, -0.91, -2.56], ["N", -0.01, 1.85, -2.56], ["N", 1.57, 2.76, 0.03], ["N", -1.6, -2.74, 0.03], ["N", 1.6, -0.92, 2.6], ["N", 3.19, -0.01, 0.03], ["N", 1.6, -2.75, 0.03], ["N", -0.01, 1.86, 2.59], ["N", -1.62, -0.92, 2.59], ["N", -1.59, 2.77, 0.03]]}}}, "notes": {"on all the methods": ["Charges from +6 to −2 were calculated, in a supercell of 64 atoms whose images lie 9.6 Å apart. There, at one mean-value k-point, away from Γ, VASP relaxed 116 defect structures with PBEsol, and then, with r²SCAN, the best at each charge that the defect held. A relaxation stops, often at its first step in the second functional, once it is predicted to gain under 4 meV more in the first or 8 meV in the second (16 after its first step), and that gain is counted. One that runs out of steps may have up to 50 meV left. The size correction (after Kumagai and Oba) uses a static permittivity of 7.8 to 9.2 by axis. Of the structures in PBEsol, 52 began from random distortions, at charges of +6, +4, +3, +2, +1, 0 and −1, and one of these came to no usable end. Where PBEsol left other forms near the best there, the lowest few were relaxed in r²SCAN too. Last, nine in PBEsol began from the best structure of a nearby charge. That stage, with its finds carried to nearby charges, lowered the first supercell's own state by 0.09 eV at +3. After all that, one more structure was supplied, since other runs of ours suggested a lower state or a further stable charge. At +2 there was one from an earlier pass of this study, which only a hybrid had reached. That one was relaxed in r²SCAN in the first supercell and, if it was sound there, in the larger one, which decides. At +2 it gave no clearly lower state that is counted in r²SCAN.", "No charge more positive than +6 was calculated, though it may reach one, so a level may be missing, and the formation energy too high.", "An electron that might trap itself beside it wasn't sought.", "Only the nearest neighbours are listed, so longer bonds may be left out.", "Every value leaves out spin–orbit coupling, which in r²SCAN hardly changes the host's gap.", "The host was relaxed with its symmetry kept. On a coarser k-mesh that both codes took, VASP's gap with the supercell's PAW files differs from our DFT code's in HSE06 by −0.013 eV (−0.2%), and in DD-RSH-CAM by −0.056 eV (−0.9%). The conduction-band bottom is set by our DFT code's gap, so depths below it from VASP's cells would change by as much against VASP's own.", "DD-RSH-CAM's share of exact exchange comes from the electronic permittivity in r²SCAN, and wasn't made self-consistent. Fitted to the screening in the random-phase approximation on r²SCAN's bands, its inverse range is 1.43 Å⁻¹.", "The search can still miss a lower structure. In 91 settled defects of a random sample, twelve further random starting structures at each charge that they held lowered the least energy at some Fermi level by over 0.1 eV in 11, in r²SCAN's first supercell. The median of those falls was 0.4 eV (17% of the gap), and the largest 1.9 eV. Counting unstable charges too, 27 of 424 states fell by over 0.1 eV. This record's values include no such further random structures.", "At a charge of +3, the search's last stage replaced its earlier state, for a gain of under 0.5 eV. That earlier state could still be the lower in a larger supercell or a hybrid.", "To scale any error here, 0.1 eV is 1.8% of this crystal's gap in HSE06. The tests and other runs of ours that the methods' notes cite mostly used earlier builds of the programs."], "on r²SCAN": ["Aligned by the mean electrostatic potential, HSE06's valence-band top lies 0.65 eV below r²SCAN's, and its conduction-band bottom 0.04 eV above r²SCAN's, whose gap is 4.91 eV with the supercell's settings. Unless it is said below, a deep level stays put while those edges move, so its depth changes by that edge's shift.", "With r²SCAN, VASP also relaxed the states that are stable or nearly so in a larger supercell, of 156 atoms whose images lie 12.3 Å apart, and corrected them likewise. That changed their energies by +0.51 eV at +6, +0.67 eV at +5, +0.03 eV at +4, −0.13 eV at +3, −0.01 eV at +2, −0.11 eV at +1, −0.04 eV at +1 with the hole trapped, −0.06 eV at 0 and +0.01 eV at −1. The results include those changes, while the structures and the relaxation that follows a capture are the first cell's. Any other charge takes the change of the nearest one that was repeated without a trapped carrier. Counting from the valence-band top, the first cell alone gave (+6/+2) at 0.48 eV; (+2/+1) unsettled at 0.50 eV; (+1/0) at 1.10 eV. Not all of that is settled. A still larger cell might move (+6/+3) by up to as much again, either way.", "The level (+3/+1) takes more than one electron at once, but there the charge +2 lies 0.05 eV higher, so near that a negative U isn't shown. No negative state was found to be stable in the gap (though the crossing (0/−1) lies only 0.22 eV inside the conduction band).", "At a charge of 0, it has 4 Al at 2.18 to 2.22 Å, where N had 4 Al at 1.89 Å. At a charge of +1, with one unpaired electron and 41% of the atoms' spin on one P, it has 4 Al at 2.19 to 2.39 Å, where N had 4 Al at 1.89 Å. At a charge of +3, with one unpaired electron and 44% of the atoms' spin on one P, it has 1 N at 1.80 Å, where N had 4 Al at 1.89 Å (of which 4 Al are now 2.20 to 2.47 Å away), and lies 0.6 Å off the site, and 2 Al atoms have moved 0.7 to 0.9 Å off their sites. At a charge of +6, it has 3 N at 1.71 to 1.75 Å, where N had 4 Al at 1.89 Å (of which 4 Al are now 2.50 to 3.24 Å away), and lies 1.6 Å off the site, and one Al atom has moved 1.7 Å away from the defect's site.", "At a charge of +4 it or the atoms near it can rearrange, but the best such structure that was found misses being stable by 0.38 eV where it comes nearest: it has 2 N at 1.76 to 1.87 Å, where N had 4 Al at 1.89 Å (of which 4 Al are now 2.15 to 3.13 Å away), and lies 1.1 Å off the site, and 2 Al atoms have moved 0.7 to 0.9 Å away from the defect's site.", "At a charge of +1 the defect can capture an electron from the conduction-band bottom, which frees 4.45 eV. The atoms then move, by 1.1 amu^½ Å in mass-weighted distance, and give 0.70 eV to phonons, so the emission peaks at 3.75 eV. Of that relaxation, 0.24 eV is the correction for the cell's size, mostly for the ions' polarisation beyond it. The motion and its forces are only those within the cell. By the forces that set off that motion, the phonons' mean energy is 73 meV, and so the Huang–Rhys factor is 9.6. That makes the band 0.53 eV wide at half its height in the cold, and 0.56 eV at 300 K. The two states' parabolas cross 5.0 eV up, which is the classical barrier to capture without light. Any error in HSE06's gap passes into these energies. Stiff modes rule the phonons' mean energy, so the Huang–Rhys factor is a lower bound. In our tests of an earlier version of this method in GaN, emission peaks were 0.15 to 0.9 eV too low, or 4 to 26% of its gap.", "At a charge of +6 at least one starting structure didn't settle, or moved atoms too far out for this cell, and is left out. At a charge of +6 the correction for the cell's size is 8.1 eV. It takes the charge as a point, and hasn't been tested here at so high a charge, so what rests on that state is less sure than usual.", "The closed shell at a charge of +4 came out unstable beside a stable open one, from whose structure it may not have been started. So a lower form or spin of it may have been missed, and its energy and levels aren't settled.", "These numbers aren't settled, and are only for information. The charges that came out stable are +6, +3, +1 and 0. With the Fermi level at the valence-band top, the formation energy came out at 0.78 eV at a charge of +4. Counted from the valence-band top, the runs put the level (+6/+3) at 0.30 eV.", "With the Fermi level at the valence-band top, the formation energy is 1.17 eV at a charge of +5. By these runs that charge is never stable.", "N₂ is taken as no richer than at 1000 K and 1 bar, and all else is at 0 K. With the Fermi level less than 0.03 eV above the valence-band top its energy is below zero, so it would form until it had pushed the Fermi level back.", "The size correction reaches 8.1 eV in the first supercell, so the energy at a charge of +6, +4 and +3 is less sure. The level (+3/+1) lies inside r²SCAN's own valence band, and would leave the gap if it moved with that edge to HSE06's. HSE06 often makes so wide a gap too narrow, by a few tenths of an eV or, in the widest, by over 2 eV, so levels may lie further from one edge or both than is given, and one just inside the true gap may be missed. The edges' error also passes into the formation energies of charged states, and of those with a shallow or localised carrier.", "The chemical potentials rest on energies at 0 K in r²SCAN, by our DFT code, of the elements, the host and any competing phases, each relaxed within its symmetry and searched for lower magnetic states in small cells. Those phases were picked from lists of known and predicted crystals by earlier calculations and learned potentials' estimates, so one may have been missed. Unmeasured cells that seem to be only the host with a little of the guest weren't counted.", "The formation energy depends only on the difference between the two chemical potentials, and other pairs may give the same."], "on HSE06": ["Our DFT code then relaxed the perfect cell and 14 of the defect's structures in HSE06, on the same lattice. The perfect cell's atoms hardly moved. The valence-band top and the gap of 5.60 eV are HSE06's by our DFT code for the crystal's own cell, whose atoms were relaxed likewise, but on a k-mesh and with its symmetry kept. That hardly changed the gap.", "The study in r²SCAN has these doubts. The closed shell at a charge of +4 came out unstable beside a stable open one, from whose structure it may not have been started. So a lower form or spin of it may have been missed, and its energy and levels aren't settled. The hybrid started only from what was supplied, and from that study's structures, so a level beside a charge of +4 isn't settled here either.", "At each structure's end our DFT code searched for a lower electronic state, with the net spin free. The atoms were held in that search, so it can miss a state that is lower only once they have moved. For the states that count it found none more than 0.03 eV lower.", "Last, this hybrid relaxed the defect straight from each supplied structure. At +2 that gave no clearly lower state that is counted.", "With r²SCAN, VASP also relaxed the states that are stable or nearly so in a larger supercell, of 156 atoms whose images lie 12.3 Å apart, and corrected them likewise. That changed their energies by +0.51 eV at +6, +0.67 eV at +5, +0.03 eV at +4, −0.13 eV at +3, −0.01 eV at +2, −0.11 eV at +1, −0.06 eV at 0 and +0.01 eV at −1. HSE06 wasn't run in that cell, and its energies at those charges are given the same changes. A still larger cell might move a level by up to as much again, either way. Any other charge takes the change of the nearest one that was repeated without a trapped carrier. Where its own hole is spread and not trapped, that state takes the change of the one without it. But the hybrid's state takes −0.09 eV at +2 instead, which is r²SCAN's change for another of its structures or spins.", "As the Fermi level rises through the gap, the defect's charge seems to go from +6 to +2, then +1, then 0. (+6/+2) isn't settled, and came out 0.34 eV above the valence-band top and 5.25 eV below the conduction-band bottom. It takes more than one electron at once (negative U), and there the charge +5 lies 1.04 eV higher, +4 lies 0.44 eV higher and +3 lies 0.08 eV higher. (+2/+1) lies 0.63 eV above the valence-band top and 4.96 eV below the conduction-band bottom. (+1/0) lies 0.94 eV above the valence-band top and 4.66 eV below the conduction-band bottom. No negative state was found to be stable in the gap (though the crossing (0/−1) lies only 0.20 eV inside the conduction band).", "Counting from the valence-band top, the study from r²SCAN's energies, in the same gap, has (+6/+3) at 0.30 eV; (+3/+1) at 0.46 eV; (+1/0) at 1.15 eV. Not all of that study's levels are settled.", "At a charge of 0, it has 4 Al at 2.18 to 2.22 Å, where N had 4 Al at 1.89 Å. At a charge of +1, with one unpaired electron and 42% of the atoms' spin on one P, it has 4 Al at 2.21 to 2.39 Å, where N had 4 Al at 1.89 Å. At a charge of +2, it has 1 N at 1.90 Å and 1 Al at 2.20 Å, where N had 4 Al at 1.89 Å (of which 3 Al are now 2.32 to 2.45 Å away), and lies 0.4 Å off the site, and 2 Al atoms have moved 0.7 to 0.8 Å off their sites. At a charge of +6, it has 3 N at 1.71 to 1.75 Å, where N had 4 Al at 1.89 Å (of which 4 Al are now 2.50 to 3.24 Å away), and lies 1.6 Å off the site, and one Al atom has moved 1.7 Å away from the defect's site.", "At a charge of +4 it can rearrange, but the best such structure that was found misses being stable by 0.44 eV where it comes nearest: it has 2 N at 1.75 to 1.85 Å, where N had 4 Al at 1.89 Å (of which 4 Al are now 2.18 to 3.17 Å away), and lies 1.1 Å off the site, and 2 Al atoms have moved 0.7 to 0.9 Å away from the defect's site.", "The defect's own relaxation in HSE06 gained 0.00 eV at +6, 0.00 eV at +5, 0.02 eV at +4, 0.01 eV at +3, 0.01 eV at +2, 0.01 eV at +1, 0.00 eV at 0, 0.01 eV at −1 and 0.01 eV at −2.", "At a charge of +1 the defect can capture an electron from the conduction-band bottom, which frees 4.66 eV. The atoms then move, by 1.2 amu^½ Å in mass-weighted distance, and give 0.73 eV to phonons, so the emission peaks at 3.93 eV. Of that relaxation, 0.24 eV is the correction for the cell's size, mostly for the ions' polarisation beyond it. The motion and its forces are only those within the cell. By the forces that set off that motion, the phonons' mean energy is 73 meV, and so the Huang–Rhys factor is 10. That makes the band 0.54 eV wide at half its height in the cold, and 0.58 eV at 300 K. The two states' parabolas cross 5.3 eV up, which is the classical barrier to capture without light. Any error in HSE06's gap passes into these energies. Stiff modes rule the phonons' mean energy, so the Huang–Rhys factor is a lower bound. This hybrid's light, as it's calculated here, wasn't checked against measurement.", "At a charge of +6 at least one starting structure didn't settle, or moved atoms too far out for this cell, and is left out. At a charge of +6 the correction for the cell's size is 6.7 eV. It takes the charge as a point, and hasn't been tested here at so high a charge, so what rests on that state is less sure than usual.", "HSE06 often makes so wide a gap too narrow, by a few tenths of an eV or, in the widest, by over 2 eV, so levels may lie further from one edge or both than is given, and one just inside the true gap may be missed."], "on DD-RSH-CAM": ["Our DFT code then relaxed the perfect cell and 14 of the defect's structures in DD-RSH-CAM, on the same lattice. The perfect cell's atoms hardly moved. The valence-band top and the gap of 6.40 eV are DD-RSH-CAM's by our DFT code for the crystal's own cell, whose atoms were relaxed likewise, but on a k-mesh and with its symmetry kept. That hardly changed the gap. DD-RSH-CAM's share of exact exchange falls from 100% at short range to 24% at long range, which is the inverse of the crystal's electronic permittivity, and is half way between at 0.3 Å.", "The study in r²SCAN has these doubts. The closed shell at a charge of +4 came out unstable beside a stable open one, from whose structure it may not have been started. So a lower form or spin of it may have been missed, and its energy and levels aren't settled. The hybrid started only from what was supplied, and from that study's structures, so a level beside a charge of +4 isn't settled here either.", "At each structure's end our DFT code searched for a lower electronic state, with the net spin free. The atoms were held in that search, so it can miss a state that is lower only once they have moved. For the states that count it found none more than 0.03 eV lower.", "Last, this hybrid relaxed the defect straight from each supplied structure. At +2 that gave no clearly lower state that is counted.", "With r²SCAN, VASP also relaxed the states that are stable or nearly so in a larger supercell, of 156 atoms whose images lie 12.3 Å apart, and corrected them likewise. That changed their energies by +0.51 eV at +6, +0.67 eV at +5, +0.03 eV at +4, −0.13 eV at +3, −0.01 eV at +2, −0.11 eV at +1, −0.06 eV at 0 and +0.01 eV at −1. DD-RSH-CAM wasn't run in that cell, and its energies at those charges are given the same changes. A still larger cell might move a level by up to as much again, either way. Any other charge takes the change of the nearest one that was repeated without a trapped carrier. Where its own hole is spread and not trapped, that state takes the change of the one without it. But the hybrid's state takes −0.09 eV at +2 instead, which is r²SCAN's change for another of its structures or spins.", "As the Fermi level rises through the gap, the defect's charge seems to go from +6 to +2, then +1, then 0. (+6/+2) isn't settled, and came out 0.95 eV above the valence-band top and 5.45 eV below the conduction-band bottom. It takes more than one electron at once (negative U), and there the charge +5 lies 1.08 eV higher, +4 lies 0.37 eV higher and +3 lies 0.12 eV higher. (+2/+1) lies 1.24 eV above the valence-band top and 5.16 eV below the conduction-band bottom. (+1/0) lies 1.48 eV above the valence-band top and 4.91 eV below the conduction-band bottom. No negative state was found to be stable in the gap (though the crossing (0/−1) lies only 0.03 eV inside the conduction band).", "Counting from the valence-band top, the study from r²SCAN's energies, in HSE06's gap of 5.6 eV, has (+6/+3) at 0.30 eV; (+3/+1) at 0.46 eV; (+1/0) at 1.15 eV. That puts (+6/+3) 5.30 eV, (+3/+1) 5.13 eV and (+1/0) 4.45 eV below HSE06's conduction-band bottom. Not all of that study's levels are settled.", "At a charge of 0, it has 4 Al at 2.19 to 2.23 Å, where N had 4 Al at 1.89 Å. At a charge of +1, with one unpaired electron and 44% of the atoms' spin on one P, it has 4 Al at 2.21 to 2.41 Å, where N had 4 Al at 1.89 Å. At a charge of +2, it has 1 N at 1.89 Å and 1 Al at 2.20 Å, where N had 4 Al at 1.89 Å (of which 3 Al are now 2.33 to 2.45 Å away), and lies 0.4 Å off the site, and 2 Al atoms have moved 0.7 to 0.8 Å off their sites. At a charge of +6, it has 3 N at 1.70 to 1.74 Å, where N had 4 Al at 1.89 Å (of which 4 Al are now 2.50 to 3.27 Å away), and lies 1.6 Å off the site, and one Al atom has moved 1.7 Å away from the defect's site.", "At a charge of +4 it can rearrange, but the best such structure that was found misses being stable by 0.37 eV where it comes nearest: it has 2 N at 1.74 to 1.84 Å, where N had 4 Al at 1.89 Å (of which 4 Al are now 2.17 to 3.22 Å away), and lies 1.2 Å off the site, and 2 Al atoms have moved 0.7 to 0.9 Å away from the defect's site.", "The defect's own relaxation in DD-RSH-CAM gained 0.01 eV at +6, 0.02 eV at +5, 0.04 eV at +4, 0.03 eV at +3, 0.02 eV at +2, 0.02 eV at +1, 0.01 eV at 0, 0.01 eV at −1 and 0.01 eV at −2.", "At a charge of +1 the defect can capture an electron from the conduction-band bottom, which frees 4.91 eV. The atoms then move, by 1.2 amu^½ Å in mass-weighted distance, and give 0.79 eV to phonons, so the emission peaks at 4.12 eV. Of that relaxation, 0.25 eV is the correction for the cell's size, mostly for the ions' polarisation beyond it. The motion and its forces are only those within the cell. By the forces that set off that motion, the phonons' mean energy is 73 meV, and so the Huang–Rhys factor is 11. That makes the band 0.56 eV wide at half its height in the cold, and 0.60 eV at 300 K. The two states' parabolas cross 5.4 eV up, which is the classical barrier to capture without light. Any error in DD-RSH-CAM's gap passes into these energies. Stiff modes rule the phonons' mean energy, so the Huang–Rhys factor is a lower bound. This hybrid's light, as it's calculated here, wasn't checked against measurement.", "At a charge of +6 at least one starting structure didn't settle, or moved atoms too far out for this cell, and is left out. At a charge of +6 the correction for the cell's size is 6.7 eV. It takes the charge as a point, and hasn't been tested here at so high a charge, so what rests on that state is less sure than usual."]}, "run_times": ["HSE06 single point, with a search for lower states, in our DFT code (64 atoms): 76 s on 8 vCPUs (AMD EPYC).", "HSE06 relaxation, with a search for lower states, in our DFT code, 2 runs (64 atoms): 37 to 153 s each on 8 vCPUs (AMD EPYC, Intel Xeon).", "HSE06 band edges of the host in our DFT code, 2 runs (4 atoms): 5 to 7 s each on 16 vCPUs (AMD EPYC, Intel Xeon).", "HSE06 relaxation of the host's own cell in our DFT code (4 atoms): 16 s on 8 vCPUs (Intel Xeon).", "HSE06 relaxation, with a search for lower states, in our DFT code, 13 runs (64 atoms): 9 to 23 s each on one H200.", "DD-RSH-CAM single point, with a search for lower states, in our DFT code (64 atoms): 127 s on 8 vCPUs (AMD EPYC).", "DD-RSH-CAM relaxation, with a search for lower states, in our DFT code, 2 runs (64 atoms): 60 to 435 s each on 8 vCPUs (AMD EPYC, Intel Xeon).", "DD-RSH-CAM band edges of the host in our DFT code (4 atoms): 6 s on 16 vCPUs (AMD EPYC).", "DD-RSH-CAM relaxation of the host's own cell in our DFT code (4 atoms): 20 s on 8 vCPUs (Intel Xeon).", "DD-RSH-CAM relaxation, with a search for lower states, in our DFT code, 13 runs (64 atoms): 15 to 36 s each on one H200.", "HSE06 single point, with a search for lower states, in our DFT code (64 atoms): 8 s on one H200.", "DD-RSH-CAM single point, with a search for lower states, in our DFT code (64 atoms): 10 s on one H200.", "HSE06 single point of a reference in our DFT code, 2 runs (2 to 4 atoms): 8 to 54 s each on 8 vCPUs (AMD EPYC, Intel Xeon).", "r²SCAN single point, with a search for lower states, in our DFT code, 5 runs (64 atoms): 20 to 32 s each on 8 vCPUs (AMD EPYC).", "r²SCAN single point of a reference in our DFT code, 2 runs (2 to 4 atoms): 3 to 4 s each on 8 vCPUs (AMD EPYC).", "G₀W₀ of the host in our DFT code (4 atoms): 4 s on 16 vCPUs (AMD EPYC).", "G₀W₀ of a doped supercell in our DFT code, 3 runs (64 atoms): 18 to 52 s each on 16 vCPUs (AMD EPYC)."]}